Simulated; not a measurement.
{"formula": "CaO", "space_group": "Fm-3m", "property": "point defect", "of": {"defect": "Na on Ca's site"}, "method": {"name": "r²SCAN supercell at one k-point, searched from several starting structures in PBEsol, corrected for its size, and set against HSE06's band edges", "program": "VASP 6.6.1, with our DFT code for the band edges and the permittivity, and pydefect 0.10.1 for the correction", "known_error": "Twenty-four acceptors' levels were 0.26 eV from measured ones on average, and mostly too deep, and localised holes were up to 0.8 eV too deep; formation energies were 0.5 eV off for Schottky and Frenkel pairs, nearly all in halides, and a like calculation of neutral oxygen vacancies was 0.8 eV off."}, "notes": ["Charges from +1 to −1 were calculated, in a supercell of 54 atoms whose images lie 10.2 Å apart. There, at one mean-value k-point, away from Γ, VASP relaxed eight defect structures with PBEsol, and then, with r²SCAN, the best at each charge that the defect held. A relaxation stops, often at its first step in the second functional, once it is predicted to gain under 4 meV more in the first or 8 meV in the second, and that gain is counted. One that runs out of steps may have up to 50 meV left. The size correction (after Kumagai and Oba) uses a static permittivity of 14.0.", "The remaining notes are on the crystal's structure and ground state.", "The gap in r²SCAN is typically 20 to 30% too narrow, by our tests."], "caution": "Some of these results are doubtful; see the notes after them.", "structure": {"cell": {"a": 4.795}, "sites": [["Ca", "4a", 0, 0, 0], ["O", "4b", 0.5, 0.5, 0.5]], "relaxed_in": "r²SCAN", "starting_structure": "a measured one from the Crystallography Open Database"}, "values": {"host_band_gap_eV": 5.31, "stable_charges": [0, -1], "further_charges_may_be_stable": true, "transition_levels": [{"charges": "0/-1", "above_valence_band_eV": 0.81, "below_conduction_band_eV": 4.5, "kind": "hole localised at the defect"}], "formation_energy_with_fermi_level_at_valence_band_top_eV": {"0": 0.91, "-1": 1.72}, "formation_energy_with_fermi_level_in_mid_gap_eV": -0.94, "growth_for_these_energies": {"favours_the_defect": "most", "chemical_potentials_from_elements_at_0_K_eV": {"Na": -1.48, "Ca": -5.34}, "in_equilibrium_with": ["O₂ gas at 1000 K and 1 bar", "solid Na₂O from the Materials Project"]}, "unpaired_electrons": {"0": 1, "-1": 0}, "capture_of_a_carrier": {"charge_before": 0, "captures": "electron", "zero_phonon_line_eV": 4.5, "relaxation_energy_eV": 0.85, "mean_phonon_energy_meV": 51, "huang_rhys_factor": 16.7, "classical_barrier_to_nonradiative_capture_eV": 3.91, "emission_peak_if_radiative_eV": 3.65, "emission_width_at_300_K_eV": 0.56}}, "ground_state": {"method": "r²SCAN", "program": "our DFT code", "energy_above_hull_meV_per_atom": 0, "magnetic_order": "none"}, "notes_on_the_results": {"notes": ["Aligned by the mean electrostatic potential, HSE06's valence-band top lies 0.72 eV below r²SCAN's, and its conduction-band bottom 0.40 eV above r²SCAN's, whose gap is 4.19 eV with the supercell's settings. Unless it is said below, a deep level stays put while those edges move, so its depth changes by that edge's shift.", "At the level (0/−1) the hole is localised on a single O (one with 5 Ca and 1 Na neighbours). Its energy is taken from the orbital that it empties, in the distorted cell with that orbital filled, since r²SCAN would spread it out, and moves with the valence-band top from r²SCAN to HSE06. It isn't known whether the defect can turn positive, since no starting structure put a second hole into the first one's distortion.", "At a charge of −1, it has 6 O at 2.48 Å, where Ca had 6 O at 2.40 Å. At a charge of 0 the defect has the localised hole. 73% of its orbital is on one O. The O's 5 bonds to Ca, of 2.31 to 2.38 Å, lengthen by between 0.08 and 0.11 Å, and its bond to Na, of 2.48 Å, lengthens by 0.05 Å.", "At a charge of 0 the defect can capture an electron from the conduction-band bottom, which frees 4.50 eV. The atoms then move, by 1.3 amu^½ Å in mass-weighted distance, and give 0.85 eV to phonons, so the emission peaks at 3.65 eV. Of that relaxation, 0.44 eV is the correction for the cell's size, mostly for the ions' polarisation beyond it. The motion and its forces are only those within the cell. By the forces that set off that motion, the phonons' mean energy is 51 meV, and so the Huang–Rhys factor is 17. That makes the band 0.49 eV wide at half its height in the cold, and 0.56 eV at 300 K. The two states' parabolas cross 3.9 eV up, which is the classical barrier to capture without light. Any error in HSE06's gap passes into these energies. Stiff modes rule the phonons' mean energy, so the Huang–Rhys factor is a lower bound. In our tests in GaN, this method's emission peaks were 0.15 to 0.9 eV too low.", "By this method a hole also traps itself in the perfect crystal, by 0.18 eV, so no more than the rest of its depth binds it to the defect.", "With the Fermi level at the valence-band top, the formation energy is 2.12 eV at a charge of +1. By these runs that charge is never stable, and in a larger cell the defect may not keep it.", "O₂ is taken as no richer than at 1000 K and 1 bar, and all else is at 0 K. With the Fermi level less than 3.59 eV below the conduction-band bottom its energy is below zero, so it would form until it had pushed the Fermi level back.", "Only the nearest neighbours are listed, so longer bonds may be left out. HSE06 often makes so wide a gap too narrow, by a few tenths of an eV or, in the widest, by over 2 eV, so levels may lie further from one edge or both than is given, and one just inside the true gap may be missed. The edges' error also passes into the formation energies of charged states, and of those with a shallow or localised carrier."]}, "run_times": {"this_property": ["Our DFT code, r²SCAN single point (2 atoms, 7×7×7 k-mesh): 4 s on 4 vCPUs (Intel Xeon).", "Our DFT code, HSE06 single point (2 atoms, 6×6×6 k-mesh): 2 s on 16 vCPUs (Intel Xeon).", "Our DFT code, r²SCAN single point with band energies (2 atoms, 9×9×9 k-mesh, bands at 4 k-points): 4 s on 4 vCPUs (Intel Xeon).", "Our DFT code, r²SCAN DFPT Γ-point phonons, permittivity and Born charges with their ground state (2 atoms, 7×7×7 k-mesh, 7×7×7 k-mesh for the density and further k-points of its own for the field's response): 7 s on 4 vCPUs (Intel Xeon).", "pydefect, finite-size charge corrections, 10 runs: 2 to 3 s each on 4 vCPUs, summing to 26 s.", "Its runs, timed or not, include those on the perfect crystal, and any on an element, but not those behind its hull of competing phases."]}}